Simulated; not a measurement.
{"formula": "Ba7In2Se6F8", "space_group": "C2/m", "property": "surface energy and band edges", "of": {"face": "(1 0 0)", "termination": "Se, with Se at 1.15 Å, BaIn at 1.54 Å, Ba at 2.40 Å, F at 2.82 Å, F at 2.90 Å and Se at 3.95 Å beneath it as cut"}, "method": {"name": "r²SCAN on a slab, with HSE06 for the band edges that are marked so", "program": "dft", "known_error": "In our tests on ten faces, ionisation energies were on average 0.4 eV off in HSE06 and 0.8 in r²SCAN, and up to 1.1 and 1.7 too low (MgO), and seven faces' affinities 0.3 and 0.4 eV off on average, and up to 0.9 and 1.2; the surface energy is untested."}, "notes": ["The band edges are the crystal's own, and leave out the face's states in the gap.", "The cut breaks 16.6 Ba–Se (3.43 to 3.72 Å) bonds per nm², for the two new faces together.", "The slab is bare and stoichiometric. A learned potential (PET-OMat) chose its cut and starting positions, from which r²SCAN relaxed it, with its middle held. A reconstruction may have been missed.", "The remaining notes are on the crystal's structure and ground state.", "The gap in r²SCAN is typically 20 to 30% too narrow, by our tests."], "caution": "Some of these results are doubtful; see the notes after them.", "structure": {"cell": {"a": 24.162, "b": 4.412, "c": 10.941, "beta": 106.85}, "sites": [["Ba", "2a", 0, 0, 0], ["Ba", "4i", 0.1721, 0, 0.24], ["Ba", "4i", 0.3654, 0, 0.0988], ["Ba", "4i", 0.4578, 0, 0.6457], ["In", "4i", 0.1716, 0, 0.624], ["Se", "4i", 0.0674, 0, 0.6336], ["Se", "4i", 0.2383, 0, 0.8496], ["Se", "4i", 0.3113, 0, 0.4994], ["F", "4i", 0.064, 0, 0.2604], ["F", "4i", 0.113, 0, 0.9968], ["F", "4i", 0.3835, 0, 0.836], ["F", "4i", 0.4766, 0, 0.1203]], "relaxed_in": "r²SCAN", "starting_structure": "a measured one from the Crystallography Open Database", "slab": {"atoms": 46, "thickness_A": 23.1, "surface_cell": {"a": 4.41, "b": 10.94, "gamma": 90.0}}}, "values": {"surface_energy_J_per_m2": 0.41, "ionisation_energy_eV": 6.15, "electron_affinity_eV": 4.46, "ionisation_energy_hse06_eV": 6.5, "electron_affinity_hse06_eV": 4.33, "gap_at_face_eV": 0.75, "filled_surface_states_above_valence_top_eV": 0.95, "tensile_surface_stress_averaged_over_directions_N_per_m": 0.8, "outer_atoms_move_out_from_slab_middle_A": {"Se": -0.11}}, "ground_state": {"method": "r²SCAN", "program": "dft", "energy_above_hull_meV_per_atom": 0, "magnetic_order": "none"}, "notes_on_the_results": {"notes": ["Relaxing moves F atoms by up to 1.8 Å, so the values are of a face that has rearranged, and may no longer end as it was cut."]}, "run_times": {"this_property": ["The learned potential PET-OMat, first guess at the structure, which DFT may not use (23 atoms): 8 s on 4 vCPUs (AMD EPYC).", "The learned potential PET-OMat, screening and relaxations of candidate slabs, 4 runs: from 1.9 min (at most 128 atoms, 1 face) to 6.7 min (at most 128 atoms, 15 faces) on 16 vCPUs, summing to 15 min.", "r²SCAN relaxation in a fixed cell, 8 runs (cell with vacuum): from 24 s (23 atoms, 8 k-points, 7 steps) to 2.4 min (184 atoms, 2 k-points, 6 steps) on 16 vCPUs (AMD EPYC), summing to 7.9 min.", "r²SCAN single point, 6 runs (23 atoms): from 25 s (30 k-points) to 33 s (8 k-points, cell with vacuum) on 4 vCPUs (AMD EPYC), summing to 2.9 min.", "r²SCAN single point, 10 runs: from 14 s (46 atoms, 2 k-points, cell with vacuum) to 2.0 min (184 atoms, 2 k-points, cell with vacuum) on 16 vCPUs (AMD EPYC), summing to 6.6 min.", "r²SCAN single point with band energies, 4 runs (cell with vacuum): from 42 s (46 atoms, 21 k-points, bands at 21 k-points) to 5.4 min (184 atoms, 2 k-points, bands at 10 k-points) on 16 vCPUs (AMD EPYC), summing to 9.8 min.", "r²SCAN single point with band energies, 2 runs (23 atoms, bands at 1 k-point): 12 s (15 k-points) and 17 s (25 k-points) on 4 vCPUs (AMD EPYC).", "HSE06 single point with band energies (23 atoms, 25 k-points, bands at 1 k-point): 41 s on 32 vCPUs (AMD EPYC).", "HSE06 single point, 3 runs (cell with vacuum): from 61 s (46 atoms, 2 k-points) to 6.0 min (115 atoms, 2 k-points) on 16 vCPUs (AMD EPYC), summing to 8.2 min.", "Together these used 13 vCPU-hours.", "These runs were for 4 cuts of its faces together."]}}